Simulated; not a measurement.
{"formula": "LiInAs2O7", "space_group": "C2", "property": "relaxed structure and formation energy", "method": {"name": "r²SCAN", "program": "dft", "known_error": "On oxides and halides in our tests, it missed measured formation enthalpies by 0.07 eV per atom and volumes by 1% on average. Its competing phases and elements may have used any of our builds. Put on one zero, their energies agreed within 0.13 meV per atom in nine of ten, but about one magnetic run in fifty ended in another state."}, "notes": ["A learned potential took the relaxation's first steps, and DFT finished it. No distortion of lower symmetry was looked for, except any that an order of spins or orbitals brings, so the crystal may be unstable against one.", "The hull is built from a list of measured and predicted phases of these elements, in the same method. Most of those were relaxed by a learned potential and then loosely by DFT, which in a few left the potential's cell as it was.", "A label such as O1 counts that element's sites, in the structure's order.", "The formation energy is relative to bcc Li, tetragonal In, black As (not its usual form) and O₂ molecules.", "Our list of phases has no other structure of this formula, so none was compared.", "The gap in r²SCAN is typically 20 to 30% too narrow, by our tests."], "structure": {"cell": {"a": 6.821, "b": 8.671, "c": 4.849, "beta": 103.64}, "sites": [["Li", "2a", 0, 0, 0], ["In", "2a", 0, 0.6217, 0], ["As", "4c", 0.2196, 0.2922, 0.4081], ["O", "2b", 0, 0.2329, 0.5], ["O", "4c", 0.112, 0.8101, 0.2799], ["O", "4c", 0.1986, 0.4599, 0.2387], ["O", "4c", 0.2463, 0.1422, 0.2008]], "relaxed_in": "r²SCAN", "before_relaxation": {"source": "a calculated one from the Alexandria database", "space_group": "C2", "cell": {"a": 6.933, "b": 8.819, "c": 4.912, "beta": 103.73}, "sites": [["Li", "2a", 0, 0, 0], ["In", "2a", 0, 0.6222, 0], ["As", "4c", 0.2193, 0.2921, 0.408], ["O", "2b", 0, 0.2291, 0.5], ["O", "4c", 0.1109, 0.8104, 0.2786], ["O", "4c", 0.1991, 0.4608, 0.2389], ["O", "4c", 0.2452, 0.1418, 0.1982]]}}, "values": {"formation_energy_eV_per_atom": -1.647, "energy_above_hull_meV_per_atom": 5, "cohesive_energy_eV_per_atom": 4.34, "band_gap_eV": 3.55, "gap_is_direct": false, "least_direct_gap_eV": 3.69, "density_g_per_cm3": 4.57, "volume_Å3_per_atom": 12.67, "magnetic_order": "none", "dimensions_of_bonding": 3, "is_polar": true, "nearest_neighbours_Å": {"As–O": 1.66, "In–O": 2.1, "Li–O": 2.13}, "neighbours": {"Li": "6 O (2 at 2.13, 2 at 2.16 and 2 at 2.61 Å)", "In": "6 O (2 at 2.10, 2 at 2.15 and 2 at 2.18 Å) [InO₆ octahedron, angles 80 to 107°]", "As": "4 O (1 at 1.66, 2 at 1.68 and 1 at 1.74 Å) [AsO₄ tetrahedron, angles 98 to 118°]", "O1": "2 As at 1.74 Å (146° apart)", "O2 and O4": "1 As at 1.68 Å, 1 In at 2.15 to 2.18 Å and 1 Li at 2.13 to 2.16 Å", "O3": "1 As at 1.66 Å, 1 In at 2.10 Å (As–O–In 146°) and 1 Li at 2.61 Å"}, "shortest_distances_of_other_pairs_Å": {"Li–In": 3.28}, "lowest_mixture_of_other_formulas": [{"formula": "InAsO4", "space_group": "Pbcn", "share_of_atoms": 0.545, "formation_energy_eV_per_atom": -1.599, "structure_is_from": "our own calculations"}, {"formula": "LiAsO3", "space_group": "R-3", "share_of_atoms": 0.455, "formation_energy_eV_per_atom": -1.716, "structure_is_from": "the Materials Project"}], "energy_above_that_mixture_meV_per_atom": 5}, "notes_on_the_results": {"notes": ["Through its 6 O, Li shares edges with 3 In, and corners with 6 As. Through its 6 O, In shares edges with 3 Li, and corners with 6 As. Through its 4 O, As shares corners with 3 Li, 3 In and 1 As (As–O–As 146°).", "No moments survive from a start with parallel spins.", "The band gap is indirect, from the zone-boundary point k = (0, 0, 0.5) to Γ. The least direct gap lies at Γ. Here k is in the reciprocal axes of the conventional cell."]}, "run_times": {"relaxation_and_ground_state": ["The learned potential PET-MAD, first guess at the structure, which DFT may not use (11 atoms): 15 s on 4 vCPUs (Intel Xeon).", "r²SCAN single point, 2 runs (11 atoms): 19 s (288 k-points) and 21 s (75 k-points, spin-polarised) on 4 vCPUs (Intel Xeon).", "r²SCAN relaxation (11 atoms, 75 k-points, 5 steps): 15 s on 4 vCPUs (Intel Xeon).", "r²SCAN single point with band energies, 2 runs (11 atoms, 75 k-points): 11 s (bands at 20 k-points) and 21 s (bands at 114 k-points) on 4 vCPUs (Intel Xeon).", "Together these used 6.8 vCPU-minutes."]}}